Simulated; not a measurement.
{"formula": "NaY3SiS7", "space_group": "P6_3", "property": "electric field gradients and quadrupole couplings", "method": {"name": "r²SCAN", "program": "dft", "known_error": "In our tests on 74 crystals, 83 quadrupole couplings of various elements lay typically 10% from the measured ones, and within 25% four times in five, though small ones can be far off."}, "notes": ["The gradients are for atoms at rest. Vzz is the tensor's principal value of largest size. A coupling is the size of eQVzz/h, for the isotope's tabulated quadrupole moment Q (Stone, IAEA, INDC(NDS)-0833, 2021). A site's number counts its element's sites in the structure's order.", "The remaining notes are on the crystal's structure and ground state.", "The gap in r²SCAN is typically 20 to 30% too narrow, by our tests."], "structure": {"cell": {"a": 9.945, "c": 5.742}, "sites": [["Na", "2a", 0, 0, 0], ["Y", "6c", 0.1315, 0.3623, 0.2849], ["Si", "2b", "1/3", "2/3", 0.8727], ["S", "2b", "1/3", "2/3", 0.5055], ["S", "6c", 0.0971, 0.2612, 0.7472], ["S", "6c", 0.1087, 0.5853, 0.0223]], "relaxed_in": "r²SCAN", "starting_structure": "a measured one from the Crystallography Open Database"}, "values": {"sites": {"Na": {"Vzz_1e21_V_per_m2": 0.42, "asymmetry": 0.0, "Vzz_axis": "along c (towards a neighbouring Na)", "isotope": "23Na", "quadrupole_coupling_size_MHz": 1.06, "highest_NQR_line_MHz": 0.531}, "Y": {"Vzz_1e21_V_per_m2": -5.65, "asymmetry": 0.49}, "Si": {"Vzz_1e21_V_per_m2": -0.89, "asymmetry": 0.0}, "S1": {"Vzz_1e21_V_per_m2": 9.88, "asymmetry": 0.0, "isotope": "33S", "quadrupole_coupling_size_MHz": 16.6, "highest_NQR_line_MHz": 8.29}, "S2": {"Vzz_1e21_V_per_m2": -3.52, "asymmetry": 0.58, "isotope": "33S", "quadrupole_coupling_size_MHz": 5.91, "highest_NQR_line_MHz": 3.12}, "S3": {"Vzz_1e21_V_per_m2": 9.83, "asymmetry": 0.09, "isotope": "33S", "quadrupole_coupling_size_MHz": 16.5, "highest_NQR_line_MHz": 8.26}}}, "ground_state": {"method": "r²SCAN", "program": "dft", "energy_above_hull_meV_per_atom": 60, "magnetic_order": "none"}, "run_times": {"this_property": ["r²SCAN single point with electric field gradients (24 atoms, 112 k-points): 10 s on 16 vCPUs (AMD EPYC)."]}}